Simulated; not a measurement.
{"formula": "Ba6AuIn2N", "space_group": "P2_1/c", "property": "relaxed structure and formation energy", "method": {"name": "r²SCAN", "program": "dft", "known_error": "On alloys and other crystals with few anions or none in our tests, it missed measured formation enthalpies by 0.05 eV per atom and volumes by 1.5% on average. Its competing phases and elements may have used any of our builds. Put on one zero, their energies agreed within 0.13 meV per atom in nine of ten, but about one magnetic run in fifty ended in another state."}, "notes": ["The values with spin–orbit coupling rest on a further run, with no atom moved and the spins started along c. All the others leave it out.", "The hull is built from a list of measured and predicted phases of these elements, in the same method. Most of those were relaxed by a learned potential and then loosely by DFT, which in a few left the potential's cell as it was.", "In our tests the cohesive energies of 22 transition metals missed by 0.4 eV per atom on average, and a compound carries its elements' errors in proportion.", "The states at the Fermi level are averaged over about 0.1 eV.", "A label such as Ba1 counts that element's sites, in the structure's order.", "The formation energy is relative to bcc Ba, fcc Au, tetragonal In and N₂ molecules.", "Our list of phases has no other structure of this formula, so none was compared.", "r²SCAN can give a metal moments that are too large, or that the real one lacks, and can choose the wrong order."], "values": {"formation_energy_eV_per_atom": -0.558, "energy_above_hull_meV_per_atom": 33, "cohesive_energy_eV_per_atom": 3.08, "band_gap_eV": 0.0, "states_at_fermi_level_per_eV_per_atom": 0.42, "unenhanced_sommerfeld_coefficient_mJ_per_K2_per_mol_of_atoms": 0.99, "density_g_per_cm3": 5.25, "volume_Å3_per_atom": 40.03, "magnetic_order": "ferromagnetic", "kind_of_order_is_decided_in_this_method": true, "net_moment_μB_per_formula_unit": 2.0, "formation_energy_with_spin_orbit_eV_per_atom": -0.554, "band_gap_with_spin_orbit_eV": 0.0, "states_at_fermi_level_with_spin_orbit_per_eV_per_atom": 0.43, "dimensions_of_bonding": 3, "is_polar": false, "nearest_neighbours_Å": {"Ba–N": 2.74, "Ba–Au": 3.25, "Ba–In": 3.58}, "neighbours": {"Ba1": "1 N at 2.77 Å, 1 Au at 3.28 Å, 3 In (1 at 3.58, 1 at 3.86 and 1 at 4.09 Å) and 4 Ba (1 at 3.88, 2 at 3.92 and 1 at 3.94 Å)", "Ba2": "1 N at 2.78 Å, 1 Au at 3.26 Å, 3 In (1 at 3.64, 1 at 3.96 and 1 at 3.98 Å) and 4 Ba at 3.90 to 3.94 Å", "Ba3": "1 N at 2.74 Å, 1 Au at 3.25 Å and 2 In at 3.63 and 3.68 Å", "Au": "6 Ba (2 at 3.25, 2 at 3.26 and 2 at 3.28 Å) [octahedron]", "In": "8 Ba at 3.58 to 4.09 Å", "N": "6 Ba (2 at 2.74, 2 at 2.77 and 2 at 2.78 Å) [NBa₆ octahedron]"}, "lowest_mixture_of_other_formulas": [{"formula": "Ba3InN", "space_group": "C2/m", "share_of_atoms": 0.462, "formation_energy_eV_per_atom": -0.602, "structure_is_from": "our own calculations"}, {"formula": "Ba28In11", "space_group": "Imm2", "share_of_atoms": 0.247, "formation_energy_eV_per_atom": -0.395, "structure_is_by_analogy": true}, {"formula": "BaAu", "space_group": "Pnma", "share_of_atoms": 0.2, "formation_energy_eV_per_atom": -0.789, "structure_is_from": "the Materials Project"}, {"formula": "Ba6In5N", "space_group": "R-3c", "share_of_atoms": 0.091, "formation_energy_eV_per_atom": -0.629, "structure_is_from": "the Materials Project"}], "energy_above_that_mixture_meV_per_atom": 33}, "structure": {"cell": {"a": 8.153, "b": 8.404, "c": 14.21, "beta": 124.68}, "sites": [["Ba", "4e", 0.179, 0.1809, 0.4564], ["Ba", "4e", 0.2834, 0.7228, 0.4606], ["Ba", "4e", 0.3526, 0.0136, 0.2721], ["Au", "2a", 0, 0, 0], ["In", "4e", 0.2331, 0.0597, 0.7514], ["N", "2d", 0.5, 0, 0.5]], "relaxed_in": "r²SCAN", "before_relaxation": {"source": "a calculated one from the Alexandria database", "space_group": "P2_1/c", "cell": {"a": 8.191, "b": 8.515, "c": 14.236, "beta": 124.36}, "sites": [["Ba", "4e", 0.1753, 0.1822, 0.4531], ["Ba", "4e", 0.2817, 0.7232, 0.4588], ["Ba", "4e", 0.3593, 0.0134, 0.2718], ["Au", "2a", 0, 0, 0], ["In", "4e", 0.2287, 0.067, 0.7518], ["N", "2d", 0.5, 0, 0.5]]}}, "notes_on_the_results": {"notes": ["DFT reaches this structure both by itself and after a learned potential has taken the relaxation's first steps. No distortion of lower symmetry was looked for, except any that an order of spins or orbitals brings, so the crystal may be unstable against one."]}, "run_times": {"relaxation_and_ground_state": ["The learned potential PET-MAD, first guess at the structure, which DFT may not use (20 atoms): 13 s on 4 vCPUs (Intel Xeon).", "r²SCAN single point, 16 runs: from 7 s (20 atoms, 60 k-points, light settings) to 5.3 min (80 atoms, 16 k-points, spin-polarised, light settings) on 16 vCPUs, summing to 26 min.", "r²SCAN single point (20 atoms, 12 k-points, spin-polarised): 33 s on 4 vCPUs (AMD EPYC).", "r²SCAN relaxation, 8 runs (spin-polarised): from 47 s (20 atoms, 24 k-points, 4 steps) to 15 min (80 atoms, 16 k-points, 7 steps) on 16 vCPUs (AMD EPYC), summing to 37 min.", "r²SCAN relaxation (80 atoms, 48 k-points, spin-polarised, 2 steps): 8.7 min on 32 vCPUs (Intel Xeon).", "r²SCAN single point with band energies, 3 runs (20 atoms, 192 k-points, spin-polarised): from 1.9 min (bands at 37 k-points) to 2.7 min (bands at 120 k-points) on 16 vCPUs (AMD EPYC), summing to 6.6 min.", "r²SCAN single point with density of states (20 atoms, 24 k-points, 192-point k-mesh for the density of states, spin-polarised): 70 s on 16 vCPUs (AMD EPYC).", "r²SCAN+SOC single point with density of states (20 atoms, 24 k-points, 192-point k-mesh for the density of states): 5.7 min on 16 vCPUs (Intel Xeon).", "Together these used 25 vCPU-hours."]}}